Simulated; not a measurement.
{"formula": "Li2MnNpO6", "space_group": "P1", "property": "magnetic ordering temperature, exchange couplings and magnons", "method": {"name": "r²SCAN+U (U = 1.7 eV on Mn and 1 eV on Np) fit to collinear orders' energies, with a classical Monte Carlo", "program": "The DFT code and UppASD 6.0.2", "known_error": "On oxides and fluorides with a U it was mostly too low, and came within a quarter of the measured ordering temperature for 7 of 9 in our first test but only 1 of 11 in a second, where it gave 0.1 to 2 times the measured one, and it was far too high for a ferromagnetic iodide."}, "notes": ["The couplings are from the energies of collinear orders, with the relaxed crystal held. 38 runs were made, in cells of up to 40 atoms. The k-meshes have 40 to 108 points.", "The Curie–Weiss temperature is much rougher than an ordering temperature, and can have the wrong sign where couplings compete.", "A coupling's neighbours are the number of such pairs that an atom of its first site has, on average.", "With the same couplings, quantum spins S would have mean-field and Curie–Weiss temperatures (S + 1)/S times as large as these classical ones.", "With a U the couplings and magnons may still be too strong. Classical spins order too low, which can hide that in the temperature.", "The values leave out spin–orbit coupling.", "The remaining notes are on the crystal's structure and ground state.", "In our tests on oxides, the gap in r²SCAN with a U missed measured ones by 0.5 eV on average, and was about as often too wide as too narrow.", "With spin–orbit coupling a gap in r²SCAN+U is usually too narrow, so it needn't be nearer the real one than the gap without.", "r²SCAN+U can choose the wrong magnetic order, or give one to a crystal that really has none."], "structure": {"cell": {"a": 5.122, "b": 5.16, "c": 5.461, "alpha": 61.96, "beta": 89.32, "gamma": 62.82}, "sites": [["Li", "1a", 0, 0, 0], ["Li", "1a", 0.4229, 0.0409, 0.479], ["Mn", "1a", 0.2423, 0.4514, 0.8489], ["Np", "1a", 0.7415, 0.4521, 0.351], ["O", "1a", 0.0323, 0.2879, 0.1205], ["O", "1a", 0.1235, 0.3019, 0.634], ["O", "1a", 0.361, 0.5626, 0.0995], ["O", "1a", 0.4828, 0.5877, 0.608], ["O", "1a", 0.6639, 0.9047, 0.1327], ["O", "1a", 0.8216, 0.9996, 0.5919]], "relaxed_in": "r²SCAN+U (U = 1.7 eV on Mn and 1 eV on Np)", "starting_structure": "a calculated one from the Alexandria database"}, "values": {"curie_temperature_K": 46, "mean_field_temperature_K": 56, "curie_weiss_temperature_K": 56, "model_keeps_the_order": true, "magnon_bandwidth_meV": 13, "spin_wave_stiffness_meV_Å2": 44, "exchange_stiffness_pJ_per_m": 0.65, "mean_spins_with_what_they_induce_μB": {"Mn": 4.0}, "chief_couplings": [{"pair": "Mn–Mn", "distance_Å": 5.12, "neighbours": 2, "J_meV": 0.74}, {"pair": "Mn–Mn", "distance_Å": 5.16, "neighbours": 2, "J_meV": 0.62}, {"pair": "Mn–Mn", "distance_Å": 5.36, "neighbours": 2, "J_meV": 0.85}, {"pair": "Mn–Mn", "distance_Å": 5.47, "neighbours": 2, "J_meV": 1.1}, {"pair": "Mn–Mn", "distance_Å": 5.47, "neighbours": 2, "J_meV": -0.98}, {"pair": "Mn–Mn", "distance_Å": 5.72, "neighbours": 2, "J_meV": 1.51}, {"pair": "Mn–Mn", "distance_Å": 7.44, "neighbours": 2, "J_meV": 0.68}, {"pair": "Mn–Mn", "distance_Å": 7.53, "neighbours": 2, "J_meV": 0.79}, {"pair": "Mn–Mn", "distance_Å": 7.87, "neighbours": 2, "J_meV": 1.95}, {"pair": "Mn–Mn", "distance_Å": 8.78, "neighbours": 2, "J_meV": 0.01}, {"pair": "Mn–Mn", "distance_Å": 8.93, "neighbours": 2, "J_meV": 0.01}, {"pair": "Mn–Mn", "distance_Å": 9.13, "neighbours": 2, "J_meV": 0.02}, {"pair": "Mn–Mn", "distance_Å": 9.13, "neighbours": 2, "J_meV": 0.01}]}, "ground_state": {"method": "r²SCAN+U", "program": "dft", "energy_above_hull_meV_per_atom": 141, "magnetic_order": "ferromagnetic"}, "notes_on_the_results": {"notes": ["They are fitted to E = −Σ J e·e over pairs of unit vectors, so a positive J favours parallel spins. There are 16 couplings, out to 9.2 Å, which take in those of longer bonds. Of the couplings, 3 are too small to tell from none, and taken as none. The fit misses the energies by 0.01 meV per spin, where those energies span 13 meV per spin.", "All of one atom's couplings add up to: Mn +14.6 meV.", "In the model this order is stable against every small turn, so no spiral, canting or other order lies lower.", "The magnons are from linear spin-wave theory without anisotropy. Their stiffness is the geometric mean of three principal values that run from 21 to 96 meV Å²."]}, "run_times": {"this_property": ["r²SCAN+U single point, 38 runs (spin-polarised): from 26 s (20 atoms, 90 k-points) to 6.0 min (40 atoms, 40 k-points) on 16 vCPUs, summing to 81 min.", "UppASD, classical Heisenberg Monte Carlo temperature scan with the model's ground state and spin waves (1 spin and 13 couplings per cell, supercells of some thousands of spins): 15 s on 16 vCPUs (Intel Xeon).", "Together these used 22 vCPU-hours."]}}